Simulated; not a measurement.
{"formula": "Mg2MnCr3S8", "space_group": "R-3m", "property": "relaxed structure and formation energy", "method": {"name": "r²SCAN", "program": "dft", "known_error": "On magnetic metals in our tests, it missed measured formation enthalpies by 0.08 eV per atom and volumes by 2% on average. Its competing phases and elements may have used any of our builds. Put on one zero, their energies agreed within 0.13 meV per atom in nine of ten, but about one magnetic run in fifty ended in another state."}, "notes": ["A learned potential took the relaxation's first steps, and DFT finished it. No distortion of lower symmetry was looked for, except any that an order of spins or orbitals brings, so the crystal may be unstable against one.", "The hull is built from a list of measured and predicted phases of these elements, in the same method. Most of those were relaxed by a learned potential and then loosely by DFT, which in a few left the potential's cell as it was.", "In our tests the cohesive energies of 22 transition metals missed by 0.4 eV per atom on average, and a compound carries its elements' errors in proportion.", "The states at the Fermi level are averaged over about 0.1 eV.", "A label such as S1 counts that element's sites, in the structure's order.", "Our list of phases has no other structure of this formula, so none was compared.", "The relaxed crystal is itself among the listed phases, one from the Materials Project.", "Without a U, r²SCAN can turn an insulating sulfide or selenide with moments into a metal, as r²SCAN did GaV₄S₈ in our tests, though most such metals had no gap in HSE06 either.", "r²SCAN can give a metal moments that are too large, or that the real one lacks, and can choose the wrong order."], "caution": "Some of these results are doubtful; see the notes after them.", "structure": {"cell": {"a": 7.218, "c": 17.668}, "sites": [["Mg", "6c", 0, 0, 0.3758], ["Mn", "3a", 0, 0, 0], ["Cr", "9d", 0.5, 0, 0.5], ["S", "6c", 0, 0, 0.2378], ["S", "18h", 0.1513, 0.8487, 0.0893]], "relaxed_in": "r²SCAN", "before_relaxation": {"source": "a calculated one from the Materials Project", "space_group": "R-3m", "cell": {"a": 7.252, "c": 17.703}, "sites": [["Mg", "6c", 0, 0, 0.3757], ["Mn", "3a", 0, 0, 0], ["Cr", "9d", 0.5, 0, 0.5], ["S", "6c", 0, 0, 0.2365], ["S", "18h", 0.1505, 0.8495, 0.0894]]}}, "values": {"formation_energy_eV_per_atom": -1.199, "energy_above_hull_meV_per_atom": 26, "cohesive_energy_eV_per_atom": 4.11, "band_gap_eV": 0.0, "states_at_fermi_level_per_eV_per_atom": 0.2, "unenhanced_sommerfeld_coefficient_mJ_per_K2_per_mol_of_atoms": 0.48, "density_g_per_cm3": 3.22, "volume_Å3_per_atom": 18.98, "magnetic_order": "ferromagnetic", "kind_of_order_is_decided_in_this_method": true, "net_moment_μB_per_formula_unit": 13.0, "dimensions_of_bonding": 3, "is_polar": false, "nearest_neighbours_Å": {"Cr–S": 2.42, "Mg–S": 2.42, "Mn–S": 2.46}, "neighbours": {"Mg": "4 S (3 at 2.42 and 1 at 2.44 Å) [MgS₄ tetrahedron]", "Mn": "6 S at 2.46 Å [MnS₆ octahedron, angles 83 to 97°]", "Cr": "6 S (4 at 2.42 and 2 at 2.43 Å) [CrS₆ octahedron, angles 84 to 96°]", "S1": "3 Cr at 2.43 Å and 1 Mg at 2.44 Å", "S2": "2 Cr at 2.42 Å, 1 Mg at 2.42 Å and 1 Mn at 2.46 Å"}, "shortest_distances_of_other_pairs_Å": {"Mn–Cr": 3.61, "Cr–Cr": 3.61}, "lowest_mixture_of_other_formulas": [{"formula": "MnCr2S4", "space_group": "Fd-3m", "share_of_atoms": 0.5, "formation_energy_eV_per_atom": -1.108, "structure_is_from": "the Materials Project"}, {"formula": "MgCr2S4", "space_group": "Fd-3m", "share_of_atoms": 0.25, "formation_energy_eV_per_atom": -1.248, "structure_is_from": "the Materials Project"}, {"formula": "MgS", "space_group": "Fm-3m", "share_of_atoms": 0.214, "formation_energy_eV_per_atom": -1.677, "structure_is_from": "the Materials Project"}, {"formula": "S", "share_of_atoms": 0.036}], "energy_above_that_mixture_meV_per_atom": 26}, "notes_on_the_results": {"notes": ["Through its 4 S, Mg shares corners with 3 Mn and 9 Cr. Through its 6 S, Mn shares edges with 6 Cr, and corners with 6 Mg. Through its 6 S, Cr shares edges with 2 Mn and 4 Cr, and corners with 6 Mg.", "The formation energy is relative to hcp Mg, antiferromagnetic δ-Mn (lower in r²SCAN than its usual form), antiferromagnetic bcc Cr and orthorhombic S₈.", "The Mn ions lie on a symmetry axis and, by a rough count from the net moment, may have their d level partly filled, and no run started from a Jahn–Teller distortion that alternates from ion to ion. So r²SCAN could have missed a gap that needs such a distortion, or an order of the orbitals or charges."]}, "run_times": {"relaxation_and_ground_state": ["The learned potential PET-OMat, first guess at the structure, which DFT may not use (14 atoms): 9 s on 4 vCPUs (Intel Xeon).", "r²SCAN single point, 6 runs (14 atoms, spin-polarised): from 9 s (50 k-points) to 90 s (6×6×6 k-mesh, light settings) on 4 vCPUs, summing to 3.3 min.", "r²SCAN single point, 5 runs (spin-polarised, light settings): from 11 s (14 atoms, 6×6×6 k-mesh) to 22 s (28 atoms, 108 k-points) on 16 vCPUs (AMD EPYC), summing to 82 s.", "r²SCAN relaxation (14 atoms, 196 k-points, spin-polarised, 6 steps): 81 s on 4 vCPUs (Intel Xeon Platinum 8488C).", "r²SCAN relaxation (14 atoms, 5×5×5 k-mesh, spin-polarised, 5 steps): 7 s on 16 vCPUs (AMD EPYC).", "r²SCAN single point with band energies (14 atoms, 7×7×7 k-mesh, bands at 101 k-points, spin-polarised): 32 s on 16 vCPUs (AMD EPYC).", "r²SCAN single point with band energies (14 atoms, 7×7×7 k-mesh, bands at 3 k-points, spin-polarised): 29 s on 4 vCPUs (Intel Xeon 6975P-C).", "Together these used 54 vCPU-minutes."]}}